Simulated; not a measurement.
{"formula": "La2Ni4SnP3", "space_group": "P-4m2", "property": "Bader charges", "method": {"name": "r²SCAN, with Bader's analysis of the density", "program": "our DFT code", "known_error": "In our tests on over 100 crystals, our DFT code's and VASP's mean charges of an element differed by 0.01 e in the median, and by about 0.3 e at most, in perchlorates, where our DFT code's match a calculation with all the electrons."}, "notes": ["Sites are numbered by element in the order of the structure's list, and are given only where an element's atoms differ by 0.05 e or more.", "A Bader charge is not an oxidation state: in a salt it's usually smaller, and in an alloy it also counts how the atoms share the space.", "Our own script averages the atoms' charges, and gives any maximum of the density on a bond between two like atoms of a non-metal or metalloid to those atoms.", "Electrons between the atoms, as in an electride, count as an atom's unless the density has a maximum there.", "The values leave out spin–orbit coupling."], "structure": {"cell": {"a": 4.115, "c": 9.748}, "sites": [["La", "2g", 0, 0.5, 0.2322], ["Ni", "1a", 0, 0, 0], ["Ni", "1b", 0.5, 0.5, 0], ["Ni", "2g", 0, 0.5, 0.6423], ["Sn", "1c", 0.5, 0.5, 0.5], ["P", "1d", 0, 0, 0.5], ["P", "2g", 0, 0.5, 0.8788]], "relaxed_in": "r²SCAN", "starting_structure": "a calculated one from the Alexandria database"}, "values": {"mean_charges_e": {"La": 1.54, "Ni": -0.17, "Sn": 0.24, "P": -0.88}, "charges_of_unlike_sites_e": {"Ni1": -0.03, "Ni2": -0.02, "Ni3": -0.32, "P1": -0.8, "P2": -0.92}, "mean_basin_volumes_Å3": {"La": 19.8, "Ni": 13.0, "Sn": 18.6, "P": 18.3}}, "ground_state": {"method": "r²SCAN", "program": "our DFT code", "energy_above_hull_meV_per_atom": 106, "magnetic_order": "none"}, "run_times": {"this_property": ["Our DFT code, r²SCAN single point with Bader charges (10 atoms, 576 k-points): 57 s on 4 vCPUs (AMD EPYC)."]}}